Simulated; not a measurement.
{"formula": "IrSbS4", "space_group": "C2/m", "property": "spin–orbit splittings at the band edges", "method": {"name": "r²SCAN with spin–orbit coupling", "program": "dft", "known_error": "In our tests on 11 semiconductors with no atom heavier than tellurium, r²SCAN's split-off energies were typically 5% under the measured ones (in Carrier and Wei, arXiv:cond-mat/0403409), while its gaps are usually too narrow, and its spin splittings have had only one test against measurement (Sakano et al., arXiv:1205.3005)."}, "notes": ["The bands, and so the gap, were made self-consistent with spin–orbit coupling, with no atom moved.", "The crystal has an inversion, which with time reversal keeps every level twofold, so no band's spins are split.", "Coordinates of k are in the reciprocal axes of the conventional cell.", "The remaining notes are on the crystal's structure and ground state.", "The gap in r²SCAN+rVV10 is typically 20 to 30% too narrow, by our tests."], "structure": {"cell": {"a": 12.655, "b": 3.603, "c": 6.203, "beta": 117.77}, "sites": [["Ir", "2a", 0, 0, 0], ["Sb", "2d", 0, 0.5, 0.5], ["S", "4i", 0.1238, 0, 0.8083], ["S", "4i", 0.3874, 0, 0.7421]], "relaxed_in": "r²SCAN+rVV10", "starting_structure": "a calculated one from the Alexandria database"}, "values": {"r²SCAN_gap_without_the_coupling_eV": 1.21, "r²SCAN_gap_with_the_coupling_eV": 1.2, "valence_top_at": "near k = (1, 0.27, −0.5)", "conduction_bottom_at": "zone-boundary point k = (1, 0, −0.5)", "valence_spin_splitting_meV": 0, "valence_spin_splitting_coefficient_α_eV_Å": 0, "conduction_spin_splitting_meV": 0, "conduction_spin_splitting_coefficient_α_eV_Å": 0}, "ground_state": {"method": "r²SCAN+rVV10", "program": "dft", "energy_above_hull_meV_per_atom": 0, "magnetic_order": "none"}, "notes_on_the_results": {"notes": ["Without the coupling, neither edge is a threefold level that lies clear of the other bands, so no split-off energy is given."]}, "run_times": {"this_property": ["r²SCAN single point, 2 runs (6 atoms): 6 s (80 k-points) and 11 s (324 k-points) on 4 vCPUs (AMD EPYC).", "r²SCAN single point with band energies, 3 runs (6 atoms, 80 k-points): from 6 s (bands at 15 k-points) to 12 s (bands at 159 k-points) on 4 vCPUs (AMD EPYC), summing to 25 s.", "r²SCAN+SOC single point with band energies (6 atoms, 80 k-points, with a search for the band edges over many further k-points): 9 s on 16 vCPUs (AMD EPYC).", "Together these used 5.2 vCPU-minutes."]}}